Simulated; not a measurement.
{"formula": "MgFeGeO4", "space_group": "Imma", "property": "dielectric response", "method": {"name": "r²SCAN+U (U = 2.5 eV on Fe) finite displacements for the vibrations and the Born charges, by forces and Berry phases, and HSE06 perturbation theory for the electronic permittivity, at 0 K, in its magnetic order", "program": "dft", "known_error": "In our tests of this method on magnetic insulators in which HSE06 gave a value, most of them with a U, the electronic permittivity was typically 5% from the measured one (12 crystals, whose mean errors reached 10%), and the static one typically 7% (15, many measured at room temperature, whose mean errors reached 21%)."}, "notes": ["Perturbation theory here doesn't take r²SCAN with spin, so the electronic permittivity is HSE06's, on the same structure.", "The indices and the reflectance, at normal incidence, hold well below the gap and above the vibrations, and the polarisability is by Clausius and Mossotti's relation. A single permittivity is a mean over directions, and the single index and the reflectance follow from the mean electronic permittivity. The principal indices are listed lowest first, and the birefringence is their spread.", "Tensors have x along a and y in the plane of a and b, and a Born tensor is that of the atom at its site's listed position, with a row for each direction of the field. An element's sites are numbered in the structure's order.", "The listed frequencies are harmonic, at Γ and transverse, with each degenerate set given once. Stability away from Γ wasn't calculated.", "The remaining notes are on the crystal's structure and ground state.", "In our tests on oxides, the gap in r²SCAN with a U missed measured ones by 0.5 eV on average, and was about as often too wide as too narrow.", "r²SCAN+U can choose the wrong magnetic order, or give one to a crystal that really has none."], "values": {"static_permittivity": 9.14, "electronic_permittivity": 3.62, "ionic_permittivity": 5.51, "refractive_index": 1.9, "principal_refractive_indices": [1.891, 1.901, 1.919], "birefringence": 0.027, "reflectance_below_the_gap": 0.097, "electronic_polarisability_Å3_per_formula_unit": 8.1, "static_permittivity_tensor": [[9.14, 0, 0], [0, 9.26, 0], [0, 0, 9.0]], "electronic_permittivity_tensor": [[3.58, 0, 0], [0, 3.68, 0], [0, 0, 3.61]], "born_charges_e": [{"site": "Mg", "mean": 2.23, "tensor": [[2.38, 0, 0], [0, 2.02, -0.07], [0, -0.01, 2.3]]}, {"site": "Fe", "mean": 2.26, "tensor": [[2.16, 0, -0.33], [0, 2.47, 0], [-0.39, 0, 2.14]]}, {"site": "Ge", "mean": 3.34, "tensor": [[3.11, 0, 0], [0, 3.57, 0], [0, 0, 3.35]]}, {"site": "O1", "mean": -2.0, "tensor": [[-1.76, 0, 0], [0, -2.44, 0.44], [0, 0.39, -1.81]]}, {"site": "O2", "mean": -1.91, "tensor": [[-2.06, 0, 0.38], [0, -1.59, 0], [0.44, 0, -2.09]]}], "infrared_active_frequencies_cm-1": [167, 184, 190, 201, 249, 259, 340, 348, 357, 382, 388, 392, 419, 427, 456, 490, 658, 663, 665, 734], "permittivity_that_each_adds": [0.02, 0.05, 0.0, 0.06, 0.13, 0.05, 0.89, 1.44, 1.25, 0.03, 0.0, 0.12, 0.0, 0.42, 0.09, 0.01, 0.36, 0.27, 0.31, 0.0], "other_optical_frequencies_cm-1": [169, 202, 207, 209, 275, 288, 289, 291, 323, 324, 393, 475, 485, 489, 501, 641, 662, 664, 749], "highest_polar_longitudinal_frequency_cm-1": 789}, "structure": {"cell": {"a": 5.823, "b": 5.966, "c": 8.368}, "sites": [["Mg", "4a", 0, 0, 0], ["Fe", "4c", 0.25, 0.25, 0.25], ["Ge", "4e", 0, 0.25, 0.6248], ["O", "8h", 0, 0.0079, 0.7492], ["O", "8i", 0.2498, 0.25, 0.9971]], "relaxed_in": "r²SCAN+U (U = 2.5 eV on Fe)", "starting_structure": "a calculated one from the Alexandria database"}, "ground_state": {"method": "r²SCAN+U", "program": "dft", "energy_above_hull_meV_per_atom": 0, "magnetic_order": "antiferromagnetic"}, "notes_on_the_results": {"notes": ["Of the 5.51 that the ions add to the mean permittivity, 1.44 comes from the vibration at 348 cm⁻¹ (kinetic energy 70% O, 20% Mg and 10% Fe), 1.25 from that at 357 cm⁻¹ (48% Mg and 45% O) and 0.89 from that at 340 cm⁻¹ (33% Fe, 33% O and 25% Mg). The lowest vibration that adds 0.1 or more is at 249 cm⁻¹ (47% Mg, 27% Ge and 26% O), and adds 0.13. The polar vibrations' mean frequency, weighted by what each adds and taken over inverse squares, is 370 cm⁻¹. That leaves out those under 201 cm⁻¹, which together add only 0.07.", "The lowest optical vibration's kinetic energy is 78% Fe, 12% Mg and 10% O, and the highest one's 100% O.", "The structure's symmetry forbids piezoelectricity.", "For comparison, the crystal was relaxed again and calculated wholly in PBEsol, with a U of 3.5 eV on Fe. Its volume there is 0.1% larger. Its gap on the k-mesh is then 1.74 eV. That gives a mean electronic permittivity of 4.21 and a static one of 10.1, with the lowest vibration at 160 cm⁻¹. That relaxation, and any run in PBEsol with phonons or Berry phases, count in this record's times, but not in its values."]}, "run_times": {"this_property": ["r²SCAN+U finite-difference Γ-point phonons with their ground state (28 atoms, 72 k-points, spin-polarised): 29 min on 16 vCPUs (Intel Xeon).", "r²SCAN+U single point with Berry-phase polarisation, 16 runs (28 atoms, 100 k-points, spin-polarised): 35 s to 2.5 min each on 16 vCPUs (Intel Xeon), summing to 25 min.", "HSE06 single point (28 atoms, 3×3×3 k-mesh, spin-polarised): 7.9 min on 16 vCPUs (Intel Xeon).", "HSE06 DFPT permittivity and Born charges with their ground state (28 atoms, 3×3×3 k-mesh, further k-points of its own for the field's response, spin-polarised): 7.0 min on 32 vCPUs (Intel Xeon).", "PBEsol+U single point, 2 runs (28 atoms, 36 k-points, spin-polarised): 18 to 21 s each on 4 vCPUs (AMD EPYC).", "PBEsol+U single point (28 atoms, 150 k-points, spin-polarised): 12 s on 16 vCPUs (AMD EPYC).", "PBEsol+U search for the lowest filling of the orbitals (28 atoms, 8 k-points, spin-polarised, light settings): 32 s on 4 vCPUs (AMD EPYC).", "PBEsol+U relaxation (28 atoms, 36 k-points, spin-polarised, 6 steps): 15 s on 16 vCPUs (AMD EPYC).", "PBEsol+U single point with band energies, 2 runs (28 atoms, 150 k-points, spin-polarised): 13 s (bands at 4 k-points) and 26 s (bands at 72 k-points) on 16 vCPUs (AMD EPYC).", "PBEsol+U DFPT Γ-point phonons, permittivity and Born charges with their ground state (28 atoms, 72 k-points, further k-points of its own for the field's response, spin-polarised): 11 min on 16 vCPUs (Intel Xeon).", "Together these used 23 vCPU-hours."]}}